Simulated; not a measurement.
{"formula": "Bi3InSn2Se8", "space_group": "C2/m", "property": "relaxed structure and formation energy", "method": {"name": "r²SCAN+rVV10", "program": "dft", "known_error": "On compounds with a large volume per atom in our tests, it missed measured formation enthalpies by 0.06 eV per atom and volumes by 1.7% on average. Its competing phases and elements may have used any of our builds. Put on one zero, their energies agreed within 0.13 meV per atom in nine of ten, but about one magnetic run in fifty ended in another state."}, "notes": ["A learned potential took the relaxation's first steps, and DFT finished it. No distortion of lower symmetry was looked for, except any that an order of spins or orbitals brings, so the crystal may be unstable against one.", "The hull is built from a list of measured and predicted phases of these elements, in the same method. Most of those were relaxed by a learned potential and then loosely by DFT, which in a few left the potential's cell as it was.", "Without spin–orbit coupling, which lowers free atoms of Tl, Pb, Bi and Po, the cohesive energy is too high.", "A label such as Bi1 counts that element's sites, in the structure's order.", "Our list of phases has no other structure of this formula, so none was compared.", "Without spin–orbit coupling, the gap in r²SCAN+rVV10 of a compound of Pb, Bi or Po can be far wider than the real one, as it is in PbTe and Bi₂Te₃.", "With spin–orbit coupling a gap in r²SCAN+rVV10 is usually too narrow, so it needn't be nearer the real one than the gap without."], "caution": "Some of these results are doubtful; see the notes after them.", "structure": {"cell": {"a": 13.636, "b": 4.123, "c": 15.429, "beta": 114.09}, "sites": [["Bi", "2a", 0, 0, 0], ["Bi", "4i", 0.3495, 0, 0.1396], ["In", "2d", 0, 0.5, 0.5], ["Sn", "4i", 0.2819, 0, 0.6428], ["Se", "4i", 0.0028, 0, 0.1918], ["Se", "4i", 0.1184, 0, 0.4648], ["Se", "4i", 0.3354, 0, 0.9365], ["Se", "4i", 0.3397, 0, 0.3209]], "relaxed_in": "r²SCAN+rVV10", "before_relaxation": {"source": "a calculated one from the Open Quantum Materials Database", "space_group": "C2/m", "cell": {"a": 13.758, "b": 4.166, "c": 15.518, "beta": 114.92}, "sites": [["Bi", "2a", 0, 0, 0], ["Bi", "4i", 0.3513, 0, 0.1395], ["In", "2d", 0, 0.5, 0.5], ["Sn", "4i", 0.2845, 0, 0.6429], ["Se", "4i", 0.006, 0, 0.1933], ["Se", "4i", 0.1175, 0, 0.4628], ["Se", "4i", 0.3343, 0, 0.9357], ["Se", "4i", 0.3364, 0, 0.3198]]}}, "values": {"formation_energy_eV_per_atom": -0.483, "energy_above_hull_meV_per_atom": 8, "cohesive_energy_eV_per_atom": 3.26, "band_gap_eV": 0.47, "gap_is_direct": false, "least_direct_gap_eV": 0.56, "density_g_per_cm3": 6.76, "volume_Å3_per_atom": 28.28, "magnetic_order": "none", "formation_energy_with_spin_orbit_eV_per_atom": -0.425, "band_gap_with_spin_orbit_eV": 0.0, "states_at_fermi_level_with_spin_orbit_per_eV_per_atom": null, "dimensions_of_bonding": 3, "is_polar": false, "nearest_neighbours_Å": {"In–Se": 2.74, "Sn–Se": 2.74, "Bi–Se": 2.81}, "neighbours": {"Bi1": "6 Se (4 at 2.91 and 2 at 2.94 Å) [BiSe₆ octahedron]", "Bi2": "6 Se at 2.81 to 3.09 Å [BiSe₆ octahedron, uneven bonds, angles 84 to 94°]", "In": "6 Se (2 at 2.74 and 4 at 2.80 Å) [InSe₆ octahedron, angles 85 to 95°]", "Sn": "5 Se (1 at 2.74, 2 at 2.84 and 2 at 3.27 Å) [2 more Se at 3.64 Å]", "Se1": "3 Bi (2 at 2.81 and 1 at 2.94 Å)", "Se2": "3 Sn (1 at 2.74 and 2 at 3.27 Å) and 2 In at 2.80 Å", "Se3": "5 Bi (2 at 2.91, 1 at 3.06 and 2 at 3.09 Å)", "Se4": "1 In at 2.74 Å, 2 Sn at 2.84 Å and 1 Bi at 2.85 Å"}, "lowest_mixture_of_other_formulas": [{"formula": "Bi2Se3", "space_group": "R-3m", "share_of_atoms": 0.536, "formation_energy_eV_per_atom": -0.439, "structure_is_from": "the Materials Project"}, {"formula": "SnSe", "space_group": "Pnma", "share_of_atoms": 0.286, "formation_energy_eV_per_atom": -0.478, "structure_is_from": "the Materials Project"}, {"formula": "In2Se3", "space_group": "I4_1/amd", "share_of_atoms": 0.179, "formation_energy_eV_per_atom": -0.674, "structure_is_by_analogy": true}], "energy_above_that_mixture_meV_per_atom": 8}, "measured": ["Measured: density 6.954 g/cm³ (monoclinic, calculated from X-ray cell)."], "notes_on_the_results": {"notes": ["The values with spin–orbit coupling rest on a further run, with no atom moved. All the others leave it out. In our tests on four compounds of Pb, formation energies lay 0.12 eV per atom below measured enthalpies on average without the coupling, and 0.03 below with it. Its states at the Fermi level have no value with spin–orbit coupling, since the mesh of k-points doesn't resolve so few.", "With a gap as narrow as this crystal's, r²SCAN+rVV10 can put the wrong valley lowest, as it does in Ge.", "Through its 6 Se, Bi1 shares edges with 8 Bi, and corners with 4 Bi (Bi–Se–Bi 176°). Through its 6 Se, Bi2 shares edges with 7 Bi, and corners with 2 Bi (Bi–Se–Bi 176°), 1 In and 2 Sn. Through its 6 Se, In shares edges with 2 In and 6 Sn, and corners with 2 Bi and 4 Sn. Through its 5 Se, Sn shares edges with 3 In and 4 Sn, and corners with 2 Bi and 2 In.", "The formation energy is relative to rhombohedral Bi, fcc In, grey Sn and trigonal Se.", "No moments survive from a start with parallel spins.", "The band gap is indirect, from a point near k = (0.67, 0, −0.34) to the zone-boundary point k = (1, 0, 0). At their nearest, the two edges' k-points lie 0.27 Å⁻¹ apart. The least direct gap lies at the zone-boundary point k = (1, 0, −0.5). Here k is in the reciprocal axes of the conventional cell.", "With spin–orbit coupling any gap is at most 0.03 eV."]}, "run_times": {"relaxation_and_ground_state": ["r²SCAN+rVV10 single point, 3 runs (14 atoms): from 17 s (36 k-points, spin-polarised) to 35 s (135 k-points) on 4 vCPUs, summing to 71 s.", "r²SCAN+rVV10 relaxation (14 atoms, 64 k-points, 6 steps): 37 s on 4 vCPUs (AMD EPYC).", "r²SCAN+rVV10 single point with band energies (14 atoms, 80 k-points, bands at 98 k-points): 17 s on 16 vCPUs (AMD EPYC).", "r²SCAN+rVV10 single point with band energies, 4 runs (14 atoms, 80 k-points): from 25 s (bands at 10 k-points) to 65 s (bands at 44 k-points) on 4 vCPUs, summing to 2.7 min.", "r²SCAN+rVV10+SOC single point with band energies (14 atoms, 36 k-points, bands at 11 k-points): 18 s on 16 vCPUs (AMD EPYC).", "r²SCAN+rVV10+SOC single point with density of states (14 atoms, 64 k-points, 512-point k-mesh for the density of states): 10 min on 16 vCPUs (AMD EPYC).", "Together these used 3.1 vCPU-hours."]}}